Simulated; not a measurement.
{"material": "amorphous SiO₂/largely crystalline HfO₂ with an oxide layer of 50% Nd and 50% Sc", "family": "dipole layers between amorphous silica and largely crystalline hafnia", "design": {"dopant": "Sc", "codopant": "Nd", "share": 50}, "added_cations_1e14_per_cm2": {"Nd": 3.63, "Sc": 3.63}, "method": "Learned potentials made this structure. NEP89 quenched the two films, and PET-MAD relaxed them, and then, with every mass set to 25 u, melted the middle of the stack at 5000 K, held it at 3200 K for 4.5 ps, cooled it to 1400 K in 9 ps and then to 100 K, and relaxed it. r²SCAN in our DFT code at 500 eV (PAW, Γ point, dipole correction) then relaxed it for up to 12 steps, towards 0.12 eV/Å. Atoms tagged 0 stayed where the potentials put them, and those tagged 2 moved as one body. The undoped stacks' and crystalline oxides' values were calculated beforehand in our DFT code, with the same PAW files. A threshold shift is the vacuum step of a blank, which is the same stack with a layer of HfO₂, less this stack's. The learned potential is poor for open 4f shells, so it melted La in place of Nd, and only the DFT relaxation tells the two apart. There Nd is trivalent, with its 4f electrons held in the core, so their levels are left out of the gap.", "check_against_measurements": "This method missed its check: for six elements, differences between mean shifts were 0.32 V off, where 0.25 was allowed and predicting no change gives 0.44. That supports a large change's direction, and not its size. The other quantities are unchecked. No measured shift was compared for Nd. Measured with Sc alone, in other stacks: −0.05 V for a whole film of its oxide, with fixed charge taken out (Adachi et al., ECS Transactions 11(4), 157, 2007).", "limits": "There is no silicon channel, gate metal or fixed charge, and the layer was put at the interface by hand. The potentials have no explicit long-range electrostatics. PET-MAD's energies favour large dipoles more than r²SCAN's do, so it probably exaggerates differences between layers. The slab's free faces can set its gap. The melt's height is fixed by an assumed volume for each oxide, which the added thickness mostly repeats.", "note": "This is one small glass. Its step scatters from glass to glass by 0.6 to 1.2 V, depending on the layer, so only the mean of many is a prediction. A state's shares are as our DFT code divides it among the atoms, and another division would give other shares.", "caution": "Some of these results are doubtful; see the notes after them.", "zero_of_the_shifts": "The blank only adds HfO₂ to HfO₂, which should shift nothing, yet its vacuum step lies 0.26 ± 0.05 V from that of the stack with no layer, for an unknown cause. So the zero of these shifts is unsure by about that much, and those from the blank were mostly more negative than the measured ones.", "threshold_shift_of_all_cells_V": {"mean": -0.433, "standard_error": 0.063, "cells": 128, "mean_from_the_stack_with_no_layer": -0.168}, "r2SCAN": {"vacuum_step_hafnia_less_silica_eV": -1.866, "slab_gap_eV": 3.645, "highest_filled_state_shares": {"O": 0.94, "Si": 0.03, "Hf": 0.01, "Nd": 0.01, "Sc": 0.01}, "lowest_empty_state_shares": {"O": 0.39, "Si": 0.0, "Hf": 0.6, "Nd": 0.0, "Sc": 0.0}, "threshold_shift_V": -0.039, "largest_force_left_eV_per_angstrom": 0.065, "dopants": {"Nd": {"effective_coordination_number": 4.32, "oxygen_bond_angstrom": 2.334, "share_of_its_oxygens_on_Si": 0.67, "share_of_its_oxygens_on_Hf": 0.28}, "Sc": {"effective_coordination_number": 4.95, "oxygen_bond_angstrom": 2.085, "share_of_its_oxygens_on_Si": 0.52, "share_of_its_oxygens_on_Hf": 0.48}}, "Si_O_Si_bridges": 41, "oxygens_on_one_Si": 14, "O_O_bonds": 0}, "structure_from_the_learned_potentials": {"cell_angstrom": [10.5, 10.5, 29.0], "elements": "O O O O O Si O Si O O O O Si O Si O Si O Si O O O O Si O Si Si Si O Si O O O Si O Si Si O Si Si O O Si O O Si O Si O O O O O O O Si Si O O O O Si O O O O O O Si O O Si O Hf O O O O Hf Hf O O Hf O O Hf O O Hf O Hf O O O O O Hf O Hf O O O O O O O Hf O O O Hf Hf Hf O O Hf O Hf Hf O O O Hf Hf Hf O O O O O O Hf Hf Hf O O Hf O O O O O O Hf Nd Nd O Sc O O O Sc O Sc Sc O Nd O O O Nd O O O", "tags": "00010111010101100110000000010110111000000010110111001100010111111011110112222121121122112121222212112222122121122112121222111122211211121111121211111111111111111111", "positions_angstrom": [[1.98, 3.914, 7.857], [7.871, 2.614, 7.975], [5.545, 5.747, 6.479], [5.251, 8.067, 10.304], [4.013, 0.08, 5.899], [2.771, 1.992, 11.245], [4.24, 5.358, 10.329], [1.262, 4.644, 11.678], [9.98, 6.447, 5.097], [1.456, 3.426, 14.969], [4.756, 4.007, 8.247], [9.189, 9.74, 11.406], [0.583, 4.335, 8.587], [6.735, 0.054, 12.03], [5.174, 6.539, 10.952], [0.914, 9.46, 8.837], [7.845, 2.907, 6.36], [2.296, 3.393, 11.893], [2.111, 10.425, 9.421], [8.814, 4.104, 5.839], [8.344, 1.584, 5.525], [6.611, 7.559, 8.156], [1.002, 4.284, 5.443], [5.262, 9.753, 6.515], [1.362, 9.98, 6.323], [8.335, 0.04, 6.047], [10.143, 5.045, 5.938], [8.584, 8.346, 14.838], [5.351, 8.254, 5.892], [7.242, 4.444, 11.195], [10.148, 8.834, 14.451], [2.798, 0.661, 8.151], [0.083, 4.204, 12.688], [6.505, 10.496, 13.695], [3.405, 0.977, 12.35], [9.176, 7.733, 5.736], [5.084, 4.227, 6.677], [10.095, 8.07, 7.032], [2.203, 3.553, 6.269], [0.196, 9.522, 7.388], [6.27, 3.27, 6.109], [4.989, 9.603, 8.102], [7.916, 0.014, 10.863], [9.394, 0.018, 7.302], [8.418, 1.473, 10.285], [4.685, 3.842, 9.825], [2.123, 1.965, 5.964], [2.944, 6.932, 13.064], [6.195, 1.441, 14.275], [8.458, 4.122, 10.154], [6.756, 10.362, 6.386], [8.835, 9.25, 5.118], [4.434, 7.033, 12.313], [5.076, 9.64, 13.811], [10.26, 2.956, 8.759], [2.582, 0.539, 6.551], [6.294, 7.138, 6.609], [3.018, 9.538, 10.37], [7.734, 7.048, 5.928], [7.163, 9.752, 9.619], [9.443, 3.358, 14.911], [0.226, 3.076, 13.923], [6.683, 5.996, 11.017], [1.933, 6.032, 12.19], [1.59, 1.128, 10.454], [10.331, 5.324, 7.54], [3.774, 2.545, 10.101], [0.894, 4.884, 10.097], [8.741, 2.741, 9.333], [6.051, 3.499, 10.591], [3.7, 4.014, 5.861], [6.032, 8.779, 9.051], [7.082, 2.468, 18.175], [1.818, 7.438, 22.375], [5.316, 0.755, 23.903], [0.068, 1.068, 22.076], [5.314, 3.562, 23.841], [4.156, 4.69, 17.991], [8.819, 2.188, 22.37], [5.443, 1.094, 18.21], [8.868, 8.294, 16.467], [1.816, 0.755, 23.898], [3.631, 3.666, 19.647], [7.243, 10.48, 18.252], [5.319, 8.815, 23.849], [5.319, 7.439, 22.379], [3.625, 7.464, 18.439], [10.3, 0.015, 18.103], [3.569, 10.104, 23.474], [1.715, 7.757, 20.26], [0.069, 10.106, 23.472], [5.263, 4.914, 20.155], [3.567, 1.07, 22.083], [8.818, 6.003, 23.9], [5.313, 6.002, 23.902], [7.072, 8.847, 21.898], [1.685, 1.17, 18.069], [0.067, 6.322, 22.081], [8.759, 1.226, 18.684], [5.376, 7.701, 20.284], [1.816, 6.002, 23.896], [3.567, 6.322, 22.08], [1.814, 3.562, 23.835], [7.067, 6.323, 22.087], [3.524, 2.082, 18.18], [3.561, 3.592, 21.885], [0.065, 4.851, 23.465], [5.094, 10.14, 19.565], [0.067, 8.842, 21.894], [10.218, 5.449, 18.794], [0.317, 3.848, 19.802], [3.564, 4.852, 23.466], [5.316, 2.188, 22.374], [8.852, 2.746, 20.153], [2.037, 4.975, 19.728], [7.069, 10.105, 23.478], [5.336, 2.354, 20.149], [1.816, 2.187, 22.367], [7.053, 9.046, 19.743], [1.821, 8.813, 23.844], [8.816, 3.564, 23.839], [0.062, 3.593, 21.882], [1.657, 6.594, 18.296], [5.417, 6.284, 18.551], [0.002, 9.147, 19.805], [8.84, 10.403, 20.196], [7.066, 3.596, 21.888], [7.068, 1.073, 22.089], [8.819, 8.814, 23.852], [0.097, 2.658, 18.046], [1.994, 10.15, 19.39], [7.066, 4.853, 23.471], [6.902, 3.735, 19.787], [3.542, 8.869, 19.857], [8.8, 7.814, 20.13], [8.822, 0.756, 23.9], [8.737, 6.753, 17.926], [1.791, 2.422, 20.171], [7.32, 5.311, 18.647], [6.902, 7.765, 18.224], [1.785, 0.301, 16.337], [3.576, 8.846, 21.893], [0.048, 7.897, 18.225], [8.819, 7.441, 22.38], [3.975, 1.693, 14.794], [4.128, 8.432, 15.877], [7.674, 9.659, 14.434], [0.077, 4.173, 16.435], [0.375, 1.582, 13.345], [4.792, 3.704, 15.194], [3.241, 6.456, 14.546], [3.672, 5.048, 15.995], [4.756, 0.184, 16.629], [0.418, 9.125, 16.404], [4.121, 9.434, 11.998], [1.736, 5.212, 16.902], [0.532, 10.029, 12.587], [1.951, 7.946, 16.605], [7.93, 6.994, 14.31], [7.536, 4.187, 12.712], [7.367, 4.779, 14.816], [2.568, 8.532, 13.04], [9.021, 5.474, 16.454], [5.2, 6.448, 16.466]]}, "structure_after_r2SCAN": {"cell_angstrom": [10.5, 10.5, 29.0], "elements": "O O O O O Si O Si O O O O Si O Si O Si O Si O O O O Si O Si Si Si O Si O O O Si O Si Si O Si Si O O Si O O Si O Si O O O O O O O Si Si O O O O Si O O O O O O Si O O Si O Hf O O O O Hf Hf O O Hf O O Hf O O Hf O Hf O O O O O Hf O Hf O O O O O O O Hf O O O Hf Hf Hf O O Hf O Hf Hf O O O Hf Hf Hf O O O O O O Hf Hf Hf O O Hf O O O O O O Hf Nd Nd O Sc O O O Sc O Sc Sc O Nd O O O Nd O O O", "tags": "00010111010101100110000000010110111000000010110111001100010111111011110112222121121122112121222212112222122121122112121222111122211211121111121211111111111111111111", "positions_angstrom": [[1.98, 3.914, 7.857], [7.871, 2.614, 7.975], [5.545, 5.747, 6.479], [5.259, 8.102, 10.287], [4.013, 0.08, 5.899], [2.719, 2.039, 11.234], [4.204, 5.403, 10.298], [1.214, 4.692, 11.666], [9.98, 6.447, 5.097], [1.357, 3.521, 14.866], [4.756, 4.007, 8.247], [9.159, 9.772, 11.401], [0.583, 4.335, 8.587], [6.644, 0.044, 11.914], [5.143, 6.579, 10.923], [0.914, 9.46, 8.837], [7.845, 2.907, 6.36], [2.231, 3.427, 11.9], [2.097, 10.442, 9.407], [8.814, 4.104, 5.839], [8.344, 1.584, 5.525], [6.611, 7.559, 8.156], [1.002, 4.284, 5.443], [5.262, 9.753, 6.515], [1.362, 9.98, 6.323], [8.335, 0.04, 6.047], [10.143, 5.045, 5.938], [8.607, 8.51, 14.678], [5.351, 8.254, 5.892], [7.208, 4.47, 11.194], [10.162, 9.018, 14.307], [2.798, 0.661, 8.151], [-0.012, 4.266, 12.617], [6.459, 10.57, 13.578], [3.346, 1.04, 12.36], [9.176, 7.733, 5.736], [5.084, 4.227, 6.677], [10.095, 8.07, 7.032], [2.203, 3.553, 6.269], [0.196, 9.522, 7.388], [6.27, 3.27, 6.109], [4.989, 9.603, 8.102], [7.9, 0.028, 10.811], [9.394, 0.018, 7.302], [8.392, 1.497, 10.274], [4.652, 3.876, 9.822], [2.123, 1.965, 5.964], [2.88, 7.05, 13.015], [6.152, 1.536, 14.088], [8.418, 4.14, 10.147], [6.756, 10.362, 6.386], [8.835, 9.25, 5.118], [4.366, 7.104, 12.259], [5.045, 9.698, 13.781], [10.26, 2.956, 8.759], [2.582, 0.539, 6.551], [6.294, 7.138, 6.609], [3.036, 9.578, 10.338], [7.734, 7.048, 5.928], [7.207, 9.756, 9.546], [9.352, 3.53, 14.876], [0.095, 3.15, 13.861], [6.643, 6.024, 11.014], [1.887, 6.068, 12.216], [1.555, 1.135, 10.451], [10.331, 5.324, 7.54], [3.718, 2.59, 10.097], [0.89, 4.921, 10.08], [8.732, 2.764, 9.331], [6.001, 3.53, 10.613], [3.7, 4.014, 5.861], [6.049, 8.792, 9.032], [7.072, 2.778, 18.006], [1.835, 7.79, 22.217], [5.333, 1.108, 23.744], [0.085, 1.421, 21.918], [5.332, 3.915, 23.682], [4.261, 4.944, 17.871], [8.836, 2.54, 22.212], [5.436, 1.385, 18.029], [8.876, 8.506, 16.306], [1.833, 1.108, 23.739], [3.651, 3.958, 19.506], [7.251, 10.793, 18.1], [5.337, 9.168, 23.69], [5.336, 7.792, 22.221], [3.651, 7.769, 18.266], [10.304, 0.328, 17.921], [3.586, 10.456, 23.316], [1.734, 8.076, 20.099], [0.087, 10.458, 23.314], [5.284, 5.231, 20.04], [3.585, 1.422, 21.924], [8.836, 6.355, 23.742], [5.33, 6.354, 23.744], [7.089, 9.2, 21.739], [1.699, 1.46, 17.866], [0.085, 6.674, 21.922], [8.767, 1.544, 18.513], [5.384, 8.03, 20.134], [1.834, 6.354, 23.737], [3.585, 6.675, 21.922], [1.831, 3.915, 23.677], [7.084, 6.676, 21.929], [3.525, 2.374, 18.024], [3.578, 3.944, 21.727], [0.082, 5.204, 23.306], [5.091, 10.45, 19.39], [0.085, 9.195, 21.736], [10.259, 5.783, 18.678], [0.35, 4.157, 19.645], [3.581, 5.204, 23.308], [5.334, 2.54, 22.215], [8.862, 3.064, 19.992], [2.078, 5.276, 19.552], [7.086, 10.458, 23.32], [5.349, 2.66, 20.001], [1.834, 2.54, 22.208], [7.064, 9.37, 19.582], [1.838, 9.166, 23.686], [8.834, 3.916, 23.68], [0.08, 3.946, 21.723], [1.66, 6.888, 18.126], [5.451, 6.591, 18.436], [0.02, 9.467, 19.636], [8.862, 10.737, 20.027], [7.083, 3.949, 21.729], [7.085, 1.425, 21.93], [8.837, 9.167, 23.694], [0.136, 2.967, 17.905], [2.007, 10.45, 19.199], [7.083, 5.205, 23.313], [6.907, 4.035, 19.627], [3.55, 9.174, 19.69], [8.82, 8.143, 19.991], [8.84, 1.109, 23.741], [8.757, 7.032, 17.788], [1.818, 2.746, 20.04], [7.346, 5.623, 18.533], [6.928, 8.078, 18.094], [1.822, 0.558, 16.17], [3.594, 9.198, 21.734], [0.053, 8.214, 18.073], [8.836, 7.794, 22.222], [4.022, 1.873, 14.655], [4.097, 8.637, 15.775], [7.669, 9.807, 14.313], [0.111, 4.427, 16.283], [0.188, 1.654, 13.302], [4.843, 3.898, 15.098], [3.223, 6.686, 14.517], [3.77, 5.272, 15.909], [4.734, 0.434, 16.479], [0.405, 9.404, 16.25], [4.128, 9.481, 11.939], [1.789, 5.459, 16.773], [0.52, 10.147, 12.485], [1.93, 8.217, 16.462], [7.982, 7.15, 14.149], [7.492, 4.228, 12.711], [7.397, 4.999, 14.749], [2.492, 8.64, 12.919], [9.04, 5.715, 16.354], [5.255, 6.72, 16.347]]}, "notes_on_the_results": {"known_limit": "Where our DFT code holds a lanthanide's 4f shell in the core, it uses pslibrary's PAW files with an added f projector. That projector was set by agreement with VASP, so a repeat in VASP isn't wholly independent. "}, "run_times": ["melt and quench of 2 cells with the learned potential PET-MAD, 64 runs (164 atoms): 2,202 to 6,378 s each on 4 vCPUs (AMD EPYC, Intel Xeon).", "r²SCAN relaxation in our DFT code, 128 runs (164 atoms): 132 to 704 s each on 16 vCPUs (AMD EPYC, Intel Xeon).", "HSE06 single point in our DFT code, 4 runs (164 atoms): 435 to 778 s each on 16 vCPUs (AMD EPYC)."]}